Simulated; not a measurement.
{"formula": "Hf3Pd2Cu", "space_group": "P4/mmm", "property": "orbital make-up of the electronic states", "method": {"name": "r²SCAN, with Löwdin's projections of the states", "program": "our DFT code", "known_error": "In our tests on 61 crystals, our DFT code and VASP agreed within 0.05 eV on a centre and 1 point on a share nine times in ten, but another choice of orbitals often changes a share by 10 to 60% of itself, and typically moves a centre by 0.1 eV, or by 0.3 for an early metal's d and 0.7 for a metal's p."}, "notes": ["Our DFT code projects the states on free atoms' orbitals, made orthogonal by Löwdin's method, and our own script averages over energy, so counts and shares are approximate.", "A shell's centre is the mean energy of the middle 80% of its filled states, over all its element's atoms, and its marks are the means around their 10% and 90% points. Its count includes its share of the bonds, so a formally empty shell has one too.", "Energies are from the Fermi level, and states are counted down to −12 eV, or −17 for Hf 5d. A shell may have gaps between its marks, so its centre is a mean and needn't be a level. Weight in a distant band can pull a mark far out, and the centre too.", "Densities of states are of both spins, and are converged to about 5%, except beside narrow peaks and in dips. Those at the Fermi level are averaged over about 0.1 eV, so beside a steep edge they take in its tail.", "The rest of the states lies in shells that aren't named, such as most elements' outer s, or in no orbital, as between the atoms. Most metals' empty p shells aren't projected on, so their neighbours' counts and shares take in part of that weight.", "These states are calculated without spin–orbit coupling, which would split Hf 5d."], "values": {"filled_shells": {"Hf 5d": {"electrons_per_atom": 3.0, "centre_eV": -2.57, "lower_mark_eV": -5.2, "upper_mark_eV": -0.3}, "Pd 4d": {"electrons_per_atom": 9.1, "centre_eV": -4.13, "lower_mark_eV": -5.2, "upper_mark_eV": -2.6}, "Cu 3d": {"electrons_per_atom": 9.6, "centre_eV": -3.49, "lower_mark_eV": -4.2, "upper_mark_eV": -2.5}}, "states_at_the_fermi_level_per_eV_per_atom": 0.89, "mean_states_per_eV_per_atom_in_ranges_from_the_fermi_level": {"−1.5 to 0 eV": 0.68, "−0.3 to 0 eV": 0.82, "0 to 0.3 eV": 0.93, "0 to 1.5 eV": 0.91}, "shares_at_the_fermi_level_percent": {"Hf 5d": 72, "Pd 4d": 11, "Cu 3d": 4, "the rest": 13}, "states_at_the_fermi_level_per_eV_per_atom_of_its_element": {"Hf 5d": 1.28, "Pd 4d": 0.31, "Cu 3d": 0.21}}, "structure": {"cell": {"a": 3.326, "c": 9.544}, "sites": [["Hf", "1a", 0, 0, 0], ["Hf", "2g", 0, 0, 0.3398], ["Pd", "2h", 0.5, 0.5, 0.1694], ["Cu", "1d", 0.5, 0.5, 0.5]], "relaxed_in": "r²SCAN", "starting_structure": "a calculated one from the Alexandria database"}, "ground_state": {"method": "r²SCAN", "program": "our DFT code", "energy_above_hull_meV_per_atom": 95, "magnetic_order": "none"}, "notes_on_the_results": {"notes": ["Within 1.5 eV of the Fermi level the density of states, per eV and atom and averaged over about 0.1 eV, is highest (1.19) at +0.60 eV. Within 1.5 eV of the Fermi level it is lowest (0.56) at −1.05 eV."]}, "run_times": {"this_property": ["Our DFT code, r²SCAN single point with density of states (6 atoms, 484 k-points, 2,800-point k-mesh for the density of states): 44 s on 4 vCPUs (Intel Xeon)."]}}